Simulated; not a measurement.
{"formula": "MgNi2In", "space_group": "Fm-3m", "property": "optical response and colour of a metal", "method": {"name": "r²SCAN", "program": "dft", "known_error": "In our tests on 21 metals, its reflectance near 633 nm missed the measured one by 4 percentage points in the median, but by 19 to 28 in copper, TiN and AuAl₂, and in an earlier test by 38 in VN."}, "notes": ["The spectrum is that of independent particles, without local fields or spin–orbit coupling. The free electrons' damping isn't calculated, but taken as 0.1 eV. The transitions between bands are smeared by 0.1 eV, and their lifetimes, which would smooth peaks and dips, are left out.", "A reflectance is a flat surface's at normal incidence, and the colour is that of its mirror reflection in daylight. They and ε are means over polarisations. The film is free-standing and has that mean ε, and the sunlight is AM1.5G. The sphere is far smaller than the wavelength, and a value for a range is a mean over photon energy. The dip is the lowest clear local minimum from 390 to 750 nm, and its place is only rough.", "The lowest plasmon is taken as the first energy at which ε₁ rises through zero with an ε₂ under 2, or under 5 if that zero is sharp. The strongest peak of energy loss can lie far higher. Over 8 eV ε₁ often grazes zero, so the plasmon can be many eV wide, and another zero could have counted. Its energy hasn't been tested against measurement."], "values": {"unscreened_plasma_energy_of_free_electrons_eV": 6.63, "lowest_plasmon_eV": 13.74, "interband_onset_eV": null, "reflectance_percent": {"450 nm": 38, "550 nm": 39, "633 nm": 54, "650 nm": 55}, "permittivity_at_633_nm": {"ε1": -4.5, "ε2": 9.5}, "dip_in_reflectance": {"wavelength_nm": 490, "reflectance_percent": 30}, "interband_ε2": {"0.5 eV": 6.6, "0.75 eV": 6.3, "1 eV": 9.4, "1.25 eV": 11, "1.5 eV": 11, "2 eV": 8.5, "3 eV": 14, "5 eV": 6.5}, "plasmonic_quality_−ε1/ε2_at_633_nm": 0.48, "colour_CIELAB": {"L*": 70, "a*": 14, "b*": 5, "C*": 15}, "sunlight_absorbed_by_an_opaque_piece_percent": 40, "daylight_through_a_10_nm_film_percent": 48, "absorption_of_a_small_sphere_in_water_um2_per_um3": {"400 to 700 nm": 21, "700 to 1350 nm": 7.8}, "mean_interband_ε2_from_800_to_2500_nm": 9.0}, "structure": {"cell": {"a": 6.118}, "sites": [["Mg", "4a", 0, 0, 0], ["Ni", "8c", 0.25, 0.25, 0.25], ["In", "4b", 0.5, 0.5, 0.5]], "relaxed_in": "r²SCAN", "starting_structure": "a calculated one from the Materials Project"}, "ground_state": {"method": "r²SCAN", "program": "dft", "energy_above_hull_meV_per_atom": 15, "magnetic_order": "none"}, "notes_on_the_results": {"notes": ["The mean ε₁ first rises through zero at 2.30 eV, but with an ε₂ of 7.2 that is too damped to count as a plasmon. The lowest zero that is sharp, or has little loss, is the plasmon at 13.74 eV.", "Up to 8 eV, the mean ε₂ of the transitions between bands has local peaks of 12 at 1.4 eV and 15 at 3.0 eV. It is already over 1 at 0.3 eV, the lowest energy that is looked at, so no onset is given. A clear window, in which it stays under 1 just above the plasmon, is looked for only where the plasmon lies under 5 eV.", "Between 0.5 and 5 eV, a small sphere of it in water absorbs with its most prominent peak at 2.20 eV, where its cross-section for each volume is 29 μm² per μm³ and ε is −1.4 + 7.6i. By 5 eV that cross-section has risen further, to 73. The sphere's plasmon needs ε₁ near −3.5 and a small ε₂."]}, "run_times": {"this_property": ["r²SCAN single point with independent-particle optics (4 atoms, 1,024 k-points, 29 empty bands): 63 s on 4 vCPUs (AMD EPYC)."]}}